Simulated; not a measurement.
{"series": "OH replaced by X (1.6 per nm², or 1/4 for each (1×1) cell of the unreconstructed face), on Ge(100)-(2×1), with one OH and one H on each dimer, and every OH on the same side of the row", "what_changes": "the halogen X", "about": "These values are gathered from the members' own records, and the series may have further members that aren't given here. A pair of members is compared in the methods that have both. The methods disagree on it if two put it in opposite orders, each by more than any stated margin, and it's otherwise too close to tell if one is within that margin. Signs are counted likewise. A percentage is null where the mean size is within the margin. Agreement between methods doesn't show that they're right.", "quantities": [{"quantity": "the mean energy of OH(surface) + HX(g) → X(surface) + H₂O(g), in eV", "methods_and_checks": ["r²SCAN+rVV10, on the lowest structures that a search on learned potentials and DFT's relaxations found. A mean or a change counts from the starting surface. RPBE, rev-vdW-DF2 and HSE06 are single points on the r²SCAN+rVV10 structures and lattice, and of those only rev-vdW-DF2 has dispersion. The cell keeps the untreated lattice, so a modified layer can be strained. Energies have no zero-point, thermal or spin–orbit terms, and none is a barrier. Against measurements, r²SCAN+rVV10 overbound atoms on metals by a mean 12% of their bonds (28% for halogens), where RPBE erred by 5%, and its shifts of levels were off by 38%. Both missed our marks. No binding energy was checked on a semiconductor."], "members": [{"member": "F", "note": "The added atoms lie on the surface, and break none of its back bonds.", "r²SCAN+rVV10": -0.3, "RPBE": -0.36, "rev-vdW-DF2": -0.29, "HSE06": -0.3}, {"member": "Cl", "note": "The added atoms lie on the surface, and break none of its back bonds.", "r²SCAN+rVV10": -0.62, "RPBE": -0.6, "rev-vdW-DF2": -0.63, "HSE06": -0.62}], "agreement": {"margin": 0.03, "all methods": {"on_each_member's_sign": {"agree": 2, "disagree": 0}, "on_each_pair's_order": {"agree": 1, "disagree": 0}}, "RPBE against r²SCAN+rVV10": {"on_each_member's_sign": {"agree": 2, "disagree": 0}, "on_each_pair's_order": {"agree": 1, "disagree": 0}, "mean_difference": -0.02, "mean_absolute_difference_as_percent_of_the_mean_size": 8.7, "mean_absolute_difference_in_changes_between_members_as_percent_of_their_mean_size": 25.0}, "rev-vdW-DF2 against r²SCAN+rVV10": {"on_each_member's_sign": {"agree": 2, "disagree": 0}, "on_each_pair's_order": {"agree": 1, "disagree": 0}, "mean_difference": 0.0, "mean_absolute_difference_as_percent_of_the_mean_size": 2.2, "mean_absolute_difference_in_changes_between_members_as_percent_of_their_mean_size": 6.3}, "HSE06 against r²SCAN+rVV10": {"on_each_member's_sign": {"agree": 2, "disagree": 0}, "on_each_pair's_order": {"agree": 1, "disagree": 0}, "mean_difference": 0.0, "mean_absolute_difference_as_percent_of_the_mean_size": 0.0, "mean_absolute_difference_in_changes_between_members_as_percent_of_their_mean_size": 0.0}}}, {"quantity": "the rise of the vacuum level over the slab's inside, in eV", "methods_and_checks": ["r²SCAN+rVV10, on the lowest structures that a search on learned potentials and DFT's relaxations found. A mean or a change counts from the starting surface. RPBE, rev-vdW-DF2 and HSE06 are single points on the r²SCAN+rVV10 structures and lattice, and of those only rev-vdW-DF2 has dispersion. The cell keeps the untreated lattice, so a modified layer can be strained. Energies have no zero-point, thermal or spin–orbit terms, and none is a barrier. Against measurements, r²SCAN+rVV10 overbound atoms on metals by a mean 12% of their bonds (28% for halogens), where RPBE erred by 5%, and its shifts of levels were off by 38%. Both missed our marks. No binding energy was checked on a semiconductor."], "members": [{"member": "F", "r²SCAN+rVV10": 0.48, "RPBE": 0.46, "rev-vdW-DF2": 0.46, "HSE06": 0.49}, {"member": "Cl", "r²SCAN+rVV10": 0.54, "RPBE": 0.53, "rev-vdW-DF2": 0.52, "HSE06": 0.54}], "agreement": {"margin": 0.03, "all methods": {"on_each_member's_sign": {"agree": 2, "disagree": 0}, "on_each_pair's_order": {"agree": 1, "disagree": 0}}, "RPBE against r²SCAN+rVV10": {"on_each_member's_sign": {"agree": 2, "disagree": 0}, "on_each_pair's_order": {"agree": 1, "disagree": 0}, "mean_difference": -0.015, "mean_absolute_difference_as_percent_of_the_mean_size": 2.9, "mean_absolute_difference_in_changes_between_members_as_percent_of_their_mean_size": 16.7}, "rev-vdW-DF2 against r²SCAN+rVV10": {"on_each_member's_sign": {"agree": 2, "disagree": 0}, "on_each_pair's_order": {"agree": 1, "disagree": 0}, "mean_difference": -0.02, "mean_absolute_difference_as_percent_of_the_mean_size": 3.9, "mean_absolute_difference_in_changes_between_members_as_percent_of_their_mean_size": 0.0}, "HSE06 against r²SCAN+rVV10": {"on_each_member's_sign": {"agree": 2, "disagree": 0}, "on_each_pair's_order": {"agree": 1, "disagree": 0}, "mean_difference": 0.005, "mean_absolute_difference_as_percent_of_the_mean_size": 1.0, "mean_absolute_difference_in_changes_between_members_as_percent_of_their_mean_size": 16.7}}}, {"quantity": "the energy to take off GeX(g), in eV", "methods_and_checks": ["r²SCAN+rVV10. Each value is one local removal from the lowest structure that a search found, with ligands from within 5 Å. What stays behind was only relaxed, so a value is an upper bound, and can jump by several eV between members with the atom that was within reach and how well its hole heals. All the methods share those structures, so their agreement doesn't make such a jump a trend in etching. None has been checked against a measurement. RPBE, rev-vdW-DF2 and HSE06 are single points on the r²SCAN+rVV10 structures and lattice, and of those only rev-vdW-DF2 has dispersion. The cell keeps the untreated lattice, so a modified layer can be strained. Energies have no zero-point, thermal or spin–orbit terms, and none is a barrier."], "members": [{"member": "F", "note": "Bonds cut: 3 Ge–Ge. It had 1 of its 1 ligand already. For this product no atom was tried with its neighbours' ligands, which could cost less.", "r²SCAN+rVV10": 4.84, "RPBE": 3.62, "rev-vdW-DF2": 4.08, "HSE06": 4.7}, {"member": "Cl", "note": "Bonds cut: 3 Ge–Ge. It had 1 of its 1 ligand already. For this product no atom was tried with its neighbours' ligands, which could cost less.", "r²SCAN+rVV10": 4.84, "RPBE": 3.56, "rev-vdW-DF2": 4.11, "HSE06": 4.65}], "agreement": {"margin": 0.03, "all methods": {"on_each_member's_sign": {"agree": 2, "disagree": 0}, "on_each_pair's_order": {"agree": 0, "disagree": 0, "too_close_to_tell": 1}}, "RPBE against r²SCAN+rVV10": {"on_each_member's_sign": {"agree": 2, "disagree": 0}, "on_each_pair's_order": {"agree": 0, "disagree": 0, "too_close_to_tell": 1}, "mean_difference": -1.25, "mean_absolute_difference_as_percent_of_the_mean_size": 25.8, "mean_absolute_difference_in_changes_between_members_as_percent_of_their_mean_size": null}, "rev-vdW-DF2 against r²SCAN+rVV10": {"on_each_member's_sign": {"agree": 2, "disagree": 0}, "on_each_pair's_order": {"agree": 0, "disagree": 0, "too_close_to_tell": 1}, "mean_difference": -0.745, "mean_absolute_difference_as_percent_of_the_mean_size": 15.4, "mean_absolute_difference_in_changes_between_members_as_percent_of_their_mean_size": null}, "HSE06 against r²SCAN+rVV10": {"on_each_member's_sign": {"agree": 2, "disagree": 0}, "on_each_pair's_order": {"agree": 0, "disagree": 0, "too_close_to_tell": 1}, "mean_difference": -0.165, "mean_absolute_difference_as_percent_of_the_mean_size": 3.4, "mean_absolute_difference_in_changes_between_members_as_percent_of_their_mean_size": null}}}, {"quantity": "the energy to take off GeX₂(g), in eV", "methods_and_checks": ["r²SCAN+rVV10. Each value is one local removal from the lowest structure that a search found, with ligands from within 5 Å. What stays behind was only relaxed, so a value is an upper bound, and can jump by several eV between members with the atom that was within reach and how well its hole heals. All the methods share those structures, so their agreement doesn't make such a jump a trend in etching. None has been checked against a measurement. RPBE, rev-vdW-DF2 and HSE06 are single points on the r²SCAN+rVV10 structures and lattice, and of those only rev-vdW-DF2 has dispersion. The cell keeps the untreated lattice, so a modified layer can be strained. Energies have no zero-point, thermal or spin–orbit terms, and none is a barrier."], "members": [{"member": "F", "note": "Bonds cut: 3 Ge–Ge, 1 Ge–O and 2 Ge–F. It had none of its 2 ligands, and took 2 from other atoms.", "r²SCAN+rVV10": 3.39, "RPBE": 2.11, "rev-vdW-DF2": 2.41, "HSE06": 3.15}, {"member": "Cl", "note": "Bonds cut: 3 Ge–Ge, 1 Ge–O and 2 Ge–Cl. It had none of its 2 ligands, and took 2 from other atoms.", "r²SCAN+rVV10": 3.89, "RPBE": 2.41, "rev-vdW-DF2": 2.93, "HSE06": 3.53}], "agreement": {"margin": 0.03, "all methods": {"on_each_member's_sign": {"agree": 2, "disagree": 0}, "on_each_pair's_order": {"agree": 1, "disagree": 0}}, "RPBE against r²SCAN+rVV10": {"on_each_member's_sign": {"agree": 2, "disagree": 0}, "on_each_pair's_order": {"agree": 1, "disagree": 0}, "mean_difference": -1.38, "mean_absolute_difference_as_percent_of_the_mean_size": 37.9, "mean_absolute_difference_in_changes_between_members_as_percent_of_their_mean_size": 40.0}, "rev-vdW-DF2 against r²SCAN+rVV10": {"on_each_member's_sign": {"agree": 2, "disagree": 0}, "on_each_pair's_order": {"agree": 1, "disagree": 0}, "mean_difference": -0.97, "mean_absolute_difference_as_percent_of_the_mean_size": 26.6, "mean_absolute_difference_in_changes_between_members_as_percent_of_their_mean_size": 4.0}, "HSE06 against r²SCAN+rVV10": {"on_each_member's_sign": {"agree": 2, "disagree": 0}, "on_each_pair's_order": {"agree": 1, "disagree": 0}, "mean_difference": -0.3, "mean_absolute_difference_as_percent_of_the_mean_size": 8.2, "mean_absolute_difference_in_changes_between_members_as_percent_of_their_mean_size": 24.0}}}]}